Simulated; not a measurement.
{"subject": "A step of wet etching: the Hf–N bond of Hf(OH)₃–NHHf(OH)₃, attacked in water by HCl, with 3 further water molecules", "context": "The cluster is a free molecule that stands for one site of the oxidised surface of a nitride of Hf, with no lattice to hold it. A metal starts with at most four neighbours here, fewer than it has in many solids, and so may react far more easily than its film. Its levels include its uptake of water, which is taken to be fast, so they aren't like for like with a nonmetal's. It can take up only the case's own few waters, which it shares with any second metal, so it may still have too few. The etchant is met in hydrochloric acid and the SC-2 clean. Clusters and etchants are crossed systematically, so this needn't be a workable etch, and one step's rate isn't a film's etch rate.", "cluster_smiles": "[OH][Hf]([OH])([OH])[NH:2][Hf:1]([OH])([OH])[OH]", "etchant_smiles": "[ClH:3]", "numbered_atoms": "1 is the centre, 2 leaves it, and 3 or an atom like it attacks. Protons on N, O, S and halogens are free to move, so the names are of the starting forms.", "total_charge": 0, "method": {"search": "A learned potential (OrbMol-v2), with a correction for the solvent that we fitted to DFT, searched at random for the complexes, intermediates and saddles, with protons passing directly or by way of the other molecules. It kept only paths on which the named etchant breaks the named bond, though a water may bind the centre too, and which leave the cluster's other bonds whole. So an attack by another of the molecules, on another bond or on a capping group may be faster. It also left out structures with a further bridge to a metal, which can be much lower. Most of that search ran on a quicker network that we taught to copy the potential, which then refined the lowest. A second search tried more of the waters on each metal, and other ways of sharing them and their protons, at the minima and saddles of the likelier paths, and a third did so again at those that then seemed to decide the barrier. DFT converged those that seemed clearly lower, and ωB97M-V chose among them. B3LYP-D4 binds each of a metal's ligands about 10 kJ/mol more weakly than ωB97M-V. That, and its liking for H₃O⁺, were then allowed for in choosing those forms, the paths and the side wells. All structures are closed shells, so no path by way of radicals, or of the solid's own electrons and holes, was searched.", "structures_and_vibrations": "B3LYP-D4 in PySCF, in a C-PCM continuum of water with SMD's radii (but at least 2 Å for metals), then converged the lowest candidates, followed each saddle downhill to both its ends by relaxations in short steps, and gave the vibrations, by differences of its forces. Its basis is def2-SVP on H to F, and def2-TZVP on heavier atoms without the main groups' f functions, with diffuse functions on N, chalcogens and halogens. Every structure, vibration and energy here is from DFT or beyond. ", "energies": "Final energies are single points by PySCF, in the def2-TZVPD basis with density fitting, in SMD's continuum of water at 25 °C, with SMD18's radii for Br and I and at least 2 Å for each metal. Elements past Kr have def2's scalar-relativistic core potentials, and there is no other relativity, no spin–orbit coupling and no counterpoise correction. The second continuum is C-PCM, with 1.2 times the van der Waals radii (1.32 Å for H, and at least 2.4 Å for metals) and no surface tensions. The values in a vacuum are on the same structures. There most ions with two or more negative charges don't bind their last electrons, which only the basis holds in. CCSD(T) is a composite estimate of its basis limit in a vacuum, with ωB97M-V's solvation energy added: Hartree–Fock in quadruple zeta, MP2's correlation extrapolated from triple and quadruple zeta (both by PySCF), and Psi4's DLPNO-CCSD(T) less its local MP2 in triple zeta, with its normal cut-offs, but for a tight one on pairs and looser ones on triples. The bases are jun-cc-pV(n+d)Z for H, B to F and Al to Cl, cc-pwCVnZ for the d block, and aug-cc-pwCVnZ less its highest diffuse shell for the heavier p block, with core potentials from Cu on. The d block's outer cores and the heavier p block's d shells are correlated, and other cores are frozen. On 14 small reactions of ours, the local approximation was 0.014 eV (0.6% of their mean size) from canonical CCSD(T) on average, and at most 0.04 eV (3%), and bound every complex a little too weakly.", "charges_and_bond_orders": "Charges, Wiberg's bond orders (both in intrinsic atomic orbitals) and frontier levels are ωB97M-V's in SMD. Atoms are numbered by their lines in that point's own structure, and angles are in degrees.", "free_energies": "A free energy adds to each method's energy the zero-point and thermal terms of a rigid rotor and harmonic oscillator, with Grimme's free-rotor entropy for soft modes, at 1 mol/L. Each state is the lowest arrangement that was found for it, with no symmetry number or entropy of conformers, so values are for one bond. Changes of conformer and of hydrogen bonds, the moves of protons away from an intermediate's centre or within the reactants' and products' complexes, and a metal's uptake of water are all taken to be fast.", "barriers_and_rates": "The barrier is the largest rise in free energy along the path, from the separate reactants, their complex, or any intermediate that is reached before that rise's top. B3LYP-D4, with estimated thermal terms, judges which minima off the path are so reached. But where such a minimum seemed deep enough to raise the barrier, and its way in lay within about 30 kJ/mol of that top, ωB97M-V at 25 °C settles it for all methods. Every method's barrier is along the path that is lowest by ωB97M-V, which needn't be its own lowest. Rates are Eyring's, with no tunnelling or recrossing. The continuum is that of pure water at 25 °C at every temperature, which is a rough stand-in for a hot or concentrated bath, and its own entropy is counted in the energy. Bringing molecules together costs a gas's entropy here, so a barrier from the separate reactants probably grows too fast with temperature, by roughly 15 kJ/mol in 100 K, and these rates give no reliable activation energy."}, "known_errors": "These calculations missed their check against measurements, in every method. On 31 measured rates of molecules in water, ωB97M-V's barriers are 13 kJ/mol (17%) off on average, which is over a hundredfold in rate. It orders 49 of 53 clearly different pairs of molecules' rates rightly, but its differences are about as far off as the measured ones are large. Against 19 etch rates of Si, Ge and their compounds, each taken as one site's barrier, it's 27 kJ/mol (30%) off, and orders only 16 of 21 clear pairs rightly, so it doesn't predict selectivities. Its 22 activation energies are 30 kJ/mol (51%) too low on average. No molecule tested an oxidation, fluoride's attack on Si, or any bond of Si or Ge but Si–O, and nothing tested HfO₂, ZrO₂, a low-k film or any III–V compound but AlN. For metals, ωB97M-V's barriers are 15 kJ/mol (29%) too low on average for eight exchanges on dissolved Al and Ga. Against nine etch rates of metals' oxides they are 44 (54%) too low, and order only 8 of 14 clear pairs rightly. In our own tests, three new searches in place of the one, with an earlier and less thorough way of following them up, moved 102 barriers by 4 kJ/mol (6%) on average, 13 of them by over 10, and by at most 26. Converging and vibrating the structures again in a triple-zeta basis on every atom moved 21 smaller cases' barriers by 1.2 kJ/mol (1.4%) on average, and by at most 4. The forces leave out the grid's response. Adding it, on a finer grid, moved 34 structures' free energies by 0.3 kJ/mol on average (0.4% of a typical barrier), and by at most 3.", "separate_reactants": {"about": "The zero of every level is the cluster alone at 1 mol/L, and the etchant together with its waters at 1 mol/L, each in the continuum. That leaves out the coming together of Cl⁻ and H₃O⁺ from a dilute bath, whose free energy is +22 kJ/mol by ωB97M-V at 1 mol/L, from three waters round each. Its metal has taken up no more water there, so the other levels include any that it then binds.", "cluster": {"centre": "Hf6", "centre's_charge": 1.81, "centre's_neighbours": [{"atoms": "Hf6–N5", "group": "NH(Hf), which leaves", "length_ang": 2.059, "bond_order": 0.9, "charge": -1.08, "hydrogen_bonds_accepted": 0}, {"atoms": "Hf6–O7", "group": "OH", "length_ang": 1.986, "bond_order": 0.88, "charge": -0.89, "hydrogen_bonds_accepted": 0, "angle_from_the_leaving_atom": 102}, {"atoms": "Hf6–O8", "group": "OH", "length_ang": 2.0, "bond_order": 0.86, "charge": -0.87, "hydrogen_bonds_accepted": 0, "angle_from_the_leaving_atom": 110}, {"atoms": "Hf6–O9", "group": "OH", "length_ang": 2.008, "bond_order": 0.83, "charge": -0.89, "hydrogen_bonds_accepted": 0, "angle_from_the_leaving_atom": 111}], "highest_filled_eV": -9.522, "lowest_empty_eV": 0.523}, "etchant_with_its_waters": {"molecules": "Cl⁻ + H₃O⁺ + 2 H₂O", "highest_filled_eV": -9.665}}, "mechanism": "binding first: the metal takes a new group, beside its waters or in place of one, and the bond breaks afterwards", "lowest_path_found": [{"point": "the reactants' complex", "molecules": "Hf₂H₁₄NO₉⁺ + Cl⁻", "free_energy_at_25_C_kJ_per_mol": {"ωB97M-V": -192.4, "PBE0-D3(BJ)": -166.9, "r²SCAN-D4": -178.8, "LC-ωPBE-D3(BJ)": -193.5, "ωB97M-V in C-PCM": -218.0}, "energy_without_thermal_terms_by_ωB97M-V_kJ_per_mol": -271.8, "centre": "Hf6", "centre's_charge": 1.73, "centre's_neighbours": [{"atoms": "Hf6–N5", "group": "NH₂(Hf), which leaves", "length_ang": 2.342, "bond_order": 0.4, "charge": -0.98, "hydrogen_bonds_accepted": 0}, {"atoms": "Hf6–O7", "group": "OH", "length_ang": 2.003, "bond_order": 0.88, "charge": -0.85, "hydrogen_bonds_accepted": 0, "angle_from_the_leaving_atom": 169}, {"atoms": "Hf6–O8", "group": "OH", "length_ang": 2.046, "bond_order": 0.72, "charge": -0.83, "hydrogen_bonds_accepted": 1, "angle_from_the_leaving_atom": 86}, {"atoms": "Hf6–O9", "group": "OH", "length_ang": 1.994, "bond_order": 0.89, "charge": -0.85, "hydrogen_bonds_accepted": 0, "angle_from_the_leaving_atom": 91}, {"atoms": "Hf6–O12", "group": "OH₂", "length_ang": 2.288, "bond_order": 0.34, "charge": -0.72, "hydrogen_bonds_accepted": 0, "angle_from_the_leaving_atom": 85}, {"atoms": "Hf6–O13", "group": "OH₂", "length_ang": 2.292, "bond_order": 0.34, "charge": -0.71, "hydrogen_bonds_accepted": 0, "angle_from_the_leaving_atom": 80}]}, {"point": "saddle 1", "what": "Between the two ends of its descents, Hf6–Cl10 forms.", "unstable_mode_per_cm": "34i", "that_mode_mostly_changes": ["Hf6–Cl10"], "free_energy_at_25_C_kJ_per_mol": {"ωB97M-V": -170.4, "PBE0-D3(BJ)": -139.4, "r²SCAN-D4": -153.1, "LC-ωPBE-D3(BJ)": -168.8, "ωB97M-V in C-PCM": -208.1}, "energy_without_thermal_terms_by_ωB97M-V_kJ_per_mol": -244.4, "centre": "Hf6", "centre's_charge": 1.78, "centre's_neighbours": [{"atoms": "Hf6–N5", "group": "NH₂(Hf), which leaves", "length_ang": 2.226, "bond_order": 0.56, "charge": -0.97, "hydrogen_bonds_accepted": 0}, {"atoms": "Hf6–O7", "group": "OH", "length_ang": 1.999, "bond_order": 0.84, "charge": -0.81, "hydrogen_bonds_accepted": 1, "angle_from_the_leaving_atom": 93}, {"atoms": "Hf6–O8", "group": "OH", "length_ang": 2.037, "bond_order": 0.74, "charge": -0.84, "hydrogen_bonds_accepted": 1, "angle_from_the_leaving_atom": 87}, {"atoms": "Hf6–O9", "group": "OH", "length_ang": 1.986, "bond_order": 0.9, "charge": -0.85, "hydrogen_bonds_accepted": 0, "angle_from_the_leaving_atom": 95}, {"atoms": "Hf6–Cl10", "group": "Cl", "length_ang": 3.294, "bond_order": 0.17, "charge": -0.79, "hydrogen_bonds_accepted": 1, "angle_from_the_leaving_atom": 115}, {"atoms": "Hf6–O13", "group": "OH₂", "length_ang": 2.331, "bond_order": 0.31, "charge": -0.71, "hydrogen_bonds_accepted": 0, "angle_from_the_leaving_atom": 173}], "other_imaginary_modes_counted_as_real_per_cm": ["26i", "16i"]}, {"point": "intermediate 1", "what": "an intermediate with the bond whole, and a new group other than water on the metal", "molecules": "Hf₂H₁₄NO₉Cl", "free_energy_at_25_C_kJ_per_mol": {"ωB97M-V": -219.4, "PBE0-D3(BJ)": -183.7, "r²SCAN-D4": -199.7, "LC-ωPBE-D3(BJ)": -221.2, "ωB97M-V in C-PCM": -268.5}, "energy_without_thermal_terms_by_ωB97M-V_kJ_per_mol": -285.5, "centre": "Hf6", "centre's_charge": 1.6, "centre's_neighbours": [{"atoms": "Hf6–N5", "group": "NH₂(Hf), which leaves", "length_ang": 2.254, "bond_order": 0.49, "charge": -0.98, "hydrogen_bonds_accepted": 0}, {"atoms": "Hf6–O7", "group": "OH", "length_ang": 2.0, "bond_order": 0.87, "charge": -0.85, "hydrogen_bonds_accepted": 0, "angle_from_the_leaving_atom": 94}, {"atoms": "Hf6–O8", "group": "OH", "length_ang": 2.03, "bond_order": 0.77, "charge": -0.82, "hydrogen_bonds_accepted": 1, "angle_from_the_leaving_atom": 91}, {"atoms": "Hf6–O9", "group": "OH", "length_ang": 2.078, "bond_order": 0.65, "charge": -0.84, "hydrogen_bonds_accepted": 1, "angle_from_the_leaving_atom": 84}, {"atoms": "Hf6–Cl10", "group": "Cl", "length_ang": 2.564, "bond_order": 0.63, "charge": -0.58, "hydrogen_bonds_accepted": 0, "angle_from_the_leaving_atom": 170}, {"atoms": "Hf6–O13", "group": "OH₂", "length_ang": 2.323, "bond_order": 0.31, "charge": -0.69, "hydrogen_bonds_accepted": 0, "angle_from_the_leaving_atom": 86}], "imaginary_modes_counted_as_real_per_cm": ["32i"]}, {"point": "saddle 2", "what": "Between the two ends of its descents, Hf6–N5 breaks.", "unstable_mode_per_cm": "80i", "that_mode_mostly_changes": ["N5–Hf6"], "free_energy_at_25_C_kJ_per_mol": {"ωB97M-V": -156.8, "PBE0-D3(BJ)": -126.8, "r²SCAN-D4": -144.0, "LC-ωPBE-D3(BJ)": -155.9, "ωB97M-V in C-PCM": -192.1}, "energy_without_thermal_terms_by_ωB97M-V_kJ_per_mol": -227.6, "centre": "Hf6", "centre's_charge": 1.68, "centre's_neighbours": [{"atoms": "Hf6–N5", "group": "NH₂(Hf), which leaves", "length_ang": 3.436, "bond_order": 0.06, "charge": -0.97, "hydrogen_bonds_accepted": 0}, {"atoms": "Hf6–O7", "group": "OH", "length_ang": 1.996, "bond_order": 0.88, "charge": -0.85, "hydrogen_bonds_accepted": 0, "angle_from_the_leaving_atom": 170}, {"atoms": "Hf6–O8", "group": "OH", "length_ang": 2.071, "bond_order": 0.65, "charge": -0.84, "hydrogen_bonds_accepted": 1, "angle_from_the_leaving_atom": 92}, {"atoms": "Hf6–O9", "group": "OH", "length_ang": 2.009, "bond_order": 0.82, "charge": -0.88, "hydrogen_bonds_accepted": 0, "angle_from_the_leaving_atom": 66}, {"atoms": "Hf6–Cl10", "group": "Cl", "length_ang": 2.558, "bond_order": 0.64, "charge": -0.58, "hydrogen_bonds_accepted": 0, "angle_from_the_leaving_atom": 80}, {"atoms": "Hf6–O13", "group": "OH", "length_ang": 2.085, "bond_order": 0.62, "charge": -0.86, "hydrogen_bonds_accepted": 1, "angle_from_the_leaving_atom": 70}]}, {"point": "the products' complex", "molecules": "HfH₇O₅Cl + HfH₇NO₄", "free_energy_at_25_C_kJ_per_mol": {"ωB97M-V": -242.9, "PBE0-D3(BJ)": -216.4, "r²SCAN-D4": -232.5, "LC-ωPBE-D3(BJ)": -247.2, "ωB97M-V in C-PCM": -282.3}, "energy_without_thermal_terms_by_ωB97M-V_kJ_per_mol": -317.2, "centre": "Hf6", "centre's_charge": 1.62, "centre's_neighbours": [{"atoms": "Hf6–N5", "group": "NH₃(Hf), which leaves", "length_ang": 6.234, "bond_order": 0, "charge": -0.8, "hydrogen_bonds_accepted": 0}, {"atoms": "Hf6–O7", "group": "OH", "length_ang": 2.041, "bond_order": 0.72, "charge": -0.85, "hydrogen_bonds_accepted": 1}, {"atoms": "Hf6–O8", "group": "OH", "length_ang": 2.013, "bond_order": 0.84, "charge": -0.87, "hydrogen_bonds_accepted": 0}, {"atoms": "Hf6–O9", "group": "OH₂", "length_ang": 2.251, "bond_order": 0.37, "charge": -0.72, "hydrogen_bonds_accepted": 0}, {"atoms": "Hf6–Cl10", "group": "Cl", "length_ang": 2.578, "bond_order": 0.6, "charge": -0.6, "hydrogen_bonds_accepted": 0}, {"atoms": "Hf6–O12", "group": "OH", "length_ang": 2.007, "bond_order": 0.85, "charge": -0.86, "hydrogen_bonds_accepted": 0}, {"atoms": "Hf6–O13", "group": "OH₂", "length_ang": 2.26, "bond_order": 0.36, "charge": -0.72, "hydrogen_bonds_accepted": 0}]}], "barrier": {"at_25_C_kJ_per_mol": {"ωB97M-V": 62.6, "PBE0-D3(BJ)": 56.9, "r²SCAN-D4": 55.7, "LC-ωPBE-D3(BJ)": 65.3, "ωB97M-V in C-PCM": 76.4}, "range_over_the_methods_kJ_per_mol": 20.7, "that_range_as_percent_of_ωB97M-V's_barrier": 33, "by_ωB97M-V_it_runs": "from intermediate 1 to saddle 2", "its_parts_by_ωB97M-V_kJ_per_mol": {"energy_in_a_vacuum": 92.8, "the_continuum": -34.9, "zero_point_energy": 0.1, "thermal_enthalpy": -3.9, "minus_T_times_entropy": 8.5}, "the_same_rise_by_the_structures'_B3LYP-D4_kJ_per_mol": 53.8}, "rates": [{"celsius": 25, "barrier_by_ωB97M-V_kJ_per_mol": 62.6, "log10_of_the_rate_per_second_with_1_mol_per_L_of_etchant_with_its_parts_together": {"ωB97M-V": 1.8, "PBE0-D3(BJ)": 2.8, "r²SCAN-D4": 3.0, "LC-ωPBE-D3(BJ)": 1.4, "ωB97M-V in C-PCM": -0.6}}, {"celsius": 80, "barrier_by_ωB97M-V_kJ_per_mol": 63.9, "log10_of_the_rate_per_second_with_1_mol_per_L_of_etchant_with_its_parts_together": {"ωB97M-V": 3.4, "PBE0-D3(BJ)": 4.3, "r²SCAN-D4": 4.4, "LC-ωPBE-D3(BJ)": 3.0, "ωB97M-V in C-PCM": 1.4}}], "net_reaction": {"about": "That bond's reaction with the neutral reagent, between separate molecules in the continuum with no explicit water, each at 1 mol/L but for water, which is pure. Against eight measured equilibria, ωB97M-V's net reactions are 28 kJ/mol (109%) too favourable for the four in which HF replaces a borate's OH, and 6 (47%) off on average for the rest.", "smiles": "Cl + [OH][Hf]([OH])([OH])[NH][Hf]([OH])([OH])[OH] >> [NH2][Hf]([OH])([OH])[OH] + [OH][Hf]([OH])([OH])[Cl]", "free_energy_at_25_C_kJ_per_mol": {"ωB97M-V": -106.3, "PBE0-D3(BJ)": -105.8, "r²SCAN-D4": -106.5, "LC-ωPBE-D3(BJ)": -106.8, "CCSD(T)": -101.0, "ωB97M-V in C-PCM": -108.8}, "energy_without_thermal_terms_by_ωB97M-V_kJ_per_mol": -94.5}, "starts_in_the_search": 11142, "series": ["M(OH)₃–NHM(OH)₃, in which what changes is the element M", "Hf(OH)₃–NHHf(OH)₃ with each etchant"], "structures_ang": {"the separate cluster": ["O 2.232 0.226 0.651", "Hf 1.220 0.560 -1.059", "O 1.689 -0.784 -2.447", "O 1.539 2.410 -1.740", "N -0.755 0.407 -0.520", "Hf -1.513 -0.475 1.179", "O 0.118 -0.719 2.287", "O -2.917 0.690 1.996", "O -2.389 -2.227 0.737", "H 3.111 -0.177 0.692", "H 1.105 -1.421 -2.881", "H 1.781 2.649 -2.646", "H -1.417 0.943 -1.093", "H 0.967 -0.441 1.878", "H -2.789 1.306 2.732", "H -1.982 -2.946 0.234"], "the reactants' complex": ["O 0.167 2.926 -0.756", "Hf -0.138 1.258 -1.796", "O 0.516 1.810 -3.593", "O -2.076 1.002 -1.239", "N 1.209 0.132 -0.469", "Hf 0.317 -1.302 1.153", "O -0.531 -2.197 2.732", "O -0.631 -2.222 -0.409", "O 2.027 -2.326 1.220", "Cl -0.414 2.893 2.414", "O -0.424 -0.863 -2.607", "O -1.416 0.191 1.216", "O 1.230 0.322 2.489", "H 0.014 3.020 0.208", "H 0.220 1.492 -4.457", "H -2.674 0.426 -1.738", "H 1.852 0.771 0.009", "H -1.318 -1.989 3.252", "H -1.483 -2.666 -0.287", "H 2.865 -2.216 0.754", "H 0.276 -1.227 -3.172", "H -0.541 -1.503 -1.828", "H 1.809 -0.489 -1.023", "H -1.813 0.432 0.331", "H -1.234 1.060 1.654", "H 0.775 1.209 2.538", "H 1.415 0.058 3.405"], "saddle 1": ["O 1.451 3.089 -1.600", "Hf -0.093 1.813 -1.556", "O -1.432 3.153 -0.895", "O -0.453 1.712 -3.546", "N 0.367 1.067 0.589", "Hf -0.023 -0.926 1.499", "O -1.927 -0.951 0.890", "O 1.147 -1.722 0.034", "O 0.135 -0.278 3.370", "Cl 2.634 -2.393 2.777", "O -1.793 0.254 -1.470", "O 1.220 -0.010 -1.917", "O -0.252 -3.114 2.270", "H 2.308 2.982 -2.035", "H -2.385 3.043 -0.781", "H -0.765 0.955 -4.060", "H 1.377 1.235 0.687", "H -2.695 -0.740 1.443", "H 1.990 -2.133 0.287", "H 0.869 -0.448 3.978", "H -1.818 -0.410 -2.176", "H -1.960 -0.232 -0.613", "H -0.065 1.782 1.186", "H 1.249 -0.740 -1.216", "H 1.155 -0.438 -2.784", "H -0.884 -3.250 2.996", "H 0.645 -3.302 2.641"], "intermediate 1": ["O -1.618 1.476 -2.638", "Hf -0.550 -0.149 -2.121", "O -2.039 -1.453 -2.463", "O 0.557 -0.521 -3.781", "N -1.036 0.075 0.115", "Hf 0.263 0.566 1.891", "O -1.171 1.622 2.802", "O 1.174 2.053 0.853", "O 1.399 -1.043 1.228", "Cl 1.841 0.708 3.907", "O 0.786 -1.701 -1.151", "O 1.172 1.296 -1.634", "O -0.839 -1.168 2.974", "H -1.318 2.393 -2.674", "H -1.970 -2.404 -2.623", "H 1.516 -0.615 -3.852", "H -1.803 0.756 0.122", "H -1.870 1.498 3.455", "H 1.010 2.995 0.999", "H 1.794 -1.724 1.787", "H 1.563 -1.982 -1.658", "H 1.094 -1.509 -0.191", "H -1.490 -0.814 0.353", "H 1.234 1.657 -0.694", "H 2.065 1.010 -1.883", "H -1.364 -0.997 3.773", "H -0.402 -2.025 3.103"], "saddle 2": ["O -1.302 0.844 -2.822", "Hf -0.024 -0.317 -1.809", "O 1.149 -0.861 -3.357", "O -1.693 -0.515 -0.307", "N 1.103 1.222 -0.985", "Hf 0.401 1.224 2.379", "O 0.126 1.542 4.331", "O -1.061 -0.226 2.157", "O -0.701 2.533 1.327", "Cl 2.491 2.698 2.356", "O 1.020 -1.512 -0.232", "O -0.948 -2.432 -2.210", "O 1.711 -0.330 1.913", "H -2.096 1.288 -2.495", "H 0.969 -1.571 -3.987", "H -1.467 -0.411 0.688", "H 1.022 2.200 -1.264", "H -0.622 1.159 4.811", "H -0.887 -1.104 2.527", "H -0.617 2.515 0.362", "H -1.833 -2.622 -1.859", "H 0.724 -2.413 -0.037", "H 1.314 -1.074 0.655", "H -0.913 -2.814 -3.102", "H 1.973 1.116 -0.463", "H 2.659 -0.137 1.897", "H -2.498 -0.003 -0.476"], "the products' complex": ["O 0.333 1.441 3.827", "Hf 0.377 0.538 2.037", "O -1.232 -0.559 1.704", "O -0.203 2.156 0.896", "N 1.381 -1.252 3.239", "Hf -0.919 -0.379 -2.489", "O -1.006 -1.563 -0.829", "O -0.369 -1.922 -3.659", "O 1.130 0.169 -1.738", "Cl -0.159 1.254 -4.334", "O 1.901 0.141 0.728", "O -2.865 -0.340 -2.978", "O -1.441 1.430 -1.239", "H 0.968 1.378 4.553", "H -1.261 -0.965 0.798", "H 0.353 2.938 0.767", "H 1.502 -2.094 2.668", "H -0.358 -2.271 -0.702", "H -0.150 -1.887 -4.600", "H 1.618 0.880 -2.180", "H 2.669 -0.422 0.897", "H 1.444 0.139 -0.769", "H 0.816 -1.528 4.047", "H -3.532 0.304 -2.705", "H 2.309 -1.016 3.605", "H -2.369 1.686 -1.136", "H -0.940 1.745 -0.407"]}, "run_times": ["search by a learned potential (OrbMol-v2) plus a model of solvation (27 atoms): 740 s on 32 vCPUs (AMD EPYC).", "convergence of saddles, with the descents to their ends, by B3LYP-D4 in C-PCM water, in PySCF, 2 runs (27 atoms): 1,209 to 1,490 s each on 16 vCPUs (AMD EPYC, Intel Xeon).", "relaxation of the lowest candidates by B3LYP-D4 in C-PCM water, in PySCF, 3 runs (27 atoms): 731 to 922 s each on 16 vCPUs (AMD EPYC).", "search by a learned potential (OrbMol-v2) plus a model of solvation, 8 runs (10 to 27 atoms): 53 to 872 s each on 16 vCPUs (AMD EPYC, Intel Xeon).", "vibrations by B3LYP-D4 in C-PCM water, in PySCF, 5 runs (27 atoms): 797 to 963 s each on 32 vCPUs (AMD EPYC, Intel Xeon).", "def2-TZVPD single points in PySCF, in four functionals in SMD water, and in ωB97M-V also in C-PCM and a vacuum, 5 runs (27 atoms): 777 to 939 s each on 8 vCPUs (AMD EPYC, Intel Xeon).", "relaxation of the lowest candidates by B3LYP-D4 in C-PCM water, in PySCF (16 atoms): 346 s on 8 vCPUs (AMD EPYC).", "vibrations by B3LYP-D4 in C-PCM water, in PySCF (16 atoms): 328 s on 16 vCPUs (AMD EPYC).", "relaxation of the lowest candidates by B3LYP-D4 in C-PCM water, in PySCF, 5 runs (2 to 11 atoms): 16 to 324 s each on 4 vCPUs (AMD EPYC).", "vibrations by B3LYP-D4 in C-PCM water, in PySCF, 5 runs (2 to 11 atoms): 7 to 259 s each on 4 vCPUs (AMD EPYC, Intel Xeon).", "search by a learned potential (OrbMol-v2) plus a model of solvation, 3 runs (2 to 10 atoms): 9 to 248 s each on 4 vCPUs (AMD EPYC).", "def2-TZVPD single points in PySCF, in four functionals in SMD water, and in ωB97M-V also in C-PCM and a vacuum, 6 runs (2 to 16 atoms): 9 to 563 s each on 4 vCPUs (AMD EPYC)."]}